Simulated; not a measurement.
{"formula": "ScTiSn", "space_group": "P4/nmm", "property": "Mössbauer parameters", "of": {"nucleus": "119Sn"}, "method": {"name": "r²SCAN", "program": "dft", "known_error": "In our tests its isomer shifts missed 27 measured ones by 0.12 mm/s on average, and its splittings were typically a quarter off, and too large for tin(II)."}, "notes": ["The parameters are for atoms at rest. Velocities are for the γ ray of 23.87 keV. The splitting has the sign of eQVzz, for the excited level's tabulated quadrupole moment Q of −132 mb (Stone, IAEA, INDC(NDS)-0833, 2021).", "The hyperfine field rests on the calculated magnetic order, leaves out its orbital and dipolar parts, and isn't given as a value. At Sb in Pd₂MnSb it was 15% too large (Phys. Rev. C 13, OSTI 7362589).", "The isomer shift is against CaSnO₃ or SnO₂, from the density at the nucleus by a straight line that is fitted to the measured shifts of 27 sites. How well it ranks similar crystals hasn't been tested.", "Spin–orbit coupling is left out, which can move the gradients at and beside Sn. In our tests it moved some heavy elements' by next to nothing, and Bi's in Bi₂Se₃ by over half.", "The gradients are those of the magnetic state, whose order, uneven filling of the orbitals or slight distortion can give a site a gradient or an asymmetry that the structure's symmetry forbids.", "The remaining notes are on the crystal's structure and ground state.", "r²SCAN can give a metal moments that are too large, or that the real one lacks, and can choose the wrong order."], "structure": {"origin_choice": 2, "cell": {"a": 4.12, "c": 7.644}, "sites": [["Sc", "2c", 0.25, 0.25, 0.3366], ["Ti", "2a", 0.75, 0.25, 0], ["Sn", "2c", 0.25, 0.25, 0.7319]], "relaxed_in": "r²SCAN", "starting_structure": "a calculated one from the Alexandria database"}, "values": {"sites": {"Sn": {"isomer_shift_mm_per_s": 1.71, "quadrupole_splitting_mm_per_s": 0.05, "Vzz_1e21_V_per_m2": -0.55, "asymmetry": 0, "Vzz_axis": "along c (towards a neighbouring Sc)", "contact_hyperfine_field_T": null}}}, "ground_state": {"method": "r²SCAN", "program": "dft", "energy_above_hull_meV_per_atom": 0, "magnetic_order": "antiferromagnetic"}, "notes_on_the_results": {"notes": ["At Sn the calculation gives a contact hyperfine field of size 8.4 T.", "By Löwdin's projections, Sn's valence shell holds 1.42 s and 3.55 p electrons, of which the p orbital along the axis of Vzz holds 1.23 electrons, and the two across it 1.16 each on average. These counts move charge from anions to cations, so they compare only between sites with like neighbours, and to about 0.03 electron. In our tests an imbalance of under 0.2 electron followed the gradient poorly. In a few test crystals an s electron was worth about +3.6 mm/s of shift, and a p electron −0.4."]}, "run_times": {"this_property": ["r²SCAN single point with electric field gradients, 2 runs (12 atoms, spin-polarised): 19 s (324 k-points) and 23 s (726 k-points) on 16 vCPUs (AMD EPYC).", "r²SCAN single point (12 atoms, 432 k-points, spin-polarised): 24 s on 16 vCPUs (AMD EPYC).", "Together these used 18 vCPU-minutes."]}}